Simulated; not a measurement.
{"formula": "La4CoNi3", "space_group": "Pmm2", "property": "orbital make-up of the electronic states", "method": {"name": "r²SCAN, with Löwdin's projections of the states", "program": "our DFT code", "known_error": "In our tests on 61 crystals, our DFT code and VASP agreed within 0.05 eV on a centre and 1 point on a share nine times in ten, but another choice of orbitals often changes a share by 10 to 60% of itself, and typically moves a centre by 0.1 eV, or by 0.3 for an early metal's d and 0.7 for a metal's p."}, "notes": ["Our DFT code projects the states on free atoms' orbitals, made orthogonal by Löwdin's method, and our own script averages over energy, so counts and shares are approximate.", "A shell's centre is the mean energy of the middle 80% of its filled states, over all its element's atoms, and its marks are the means around their 10% and 90% points. Its count includes its share of the bonds, so a formally empty shell has one too.", "Energies are from the Fermi level, and states are counted down to −12 eV, or −17 for La 5d. A shell may have gaps between its marks, so its centre is a mean and needn't be a level. Weight in a distant band can pull a mark far out, and the centre too.", "Densities of states are of both spins, and are converged to about 5%, except beside narrow peaks and in dips. Those at the Fermi level are averaged over about 0.1 eV, so beside a steep edge they take in its tail.", "The rest of the states lies in shells that aren't named, such as most elements' outer s, or in no orbital, as between the atoms. Most metals' empty p shells aren't projected on, so their neighbours' counts and shares take in part of that weight.", "The d shell of La is wide enough to take in part of the neighbours' states, so its weight in the filled states and at the Fermi level can be too high.", "The f shell of La is empty in the free atom, so its count is mixed in from other states, and its weight in the filled states and at the Fermi level depends much on the projection.", "The remaining notes are on the crystal's structure and ground state.", "r²SCAN puts the magnetic metals Cr, Fe and Co too low in energy beside many of their compounds, so one that has been made can seem unstable, most of all where that element is among its competing phases.", "r²SCAN can give a metal moments that are too large, or that the real one lacks, and can choose the wrong order."], "caution": "The crystal's structure or ground state is in some doubt; see the notes after the results.", "structure": {"cell": {"a": 3.805, "b": 4.327, "c": 11.017}, "sites": [["La", "1a", 0, 0, 0], ["La", "1b", 0, 0.5, 0.27], ["La", "1c", 0.5, 0, 0.5075], ["La", "1d", 0.5, 0.5, 0.7746], ["Co", "1a", 0, 0, 0.717], ["Ni", "1b", 0, 0.5, 0.5653], ["Ni", "1c", 0.5, 0, 0.2076], ["Ni", "1d", 0.5, 0.5, 0.0704]], "relaxed_in": "r²SCAN", "starting_structure": "a calculated one from the Alexandria database"}, "values": {"filled_shells": {"La 5d": {"electrons_per_atom": 2.4, "centre_eV": -1.93, "lower_mark_eV": -3.5, "upper_mark_eV": -0.4}, "La 4f": {"electrons_per_atom": 0.2, "centre_eV": -1.46, "lower_mark_eV": -2.7, "upper_mark_eV": -0.3}, "Co 3d": {"electrons_per_atom": 7.9, "centre_eV": -1.67, "lower_mark_eV": -2.7, "upper_mark_eV": -0.7}, "Ni 3d": {"electrons_per_atom": 8.9, "centre_eV": -1.79, "lower_mark_eV": -2.5, "upper_mark_eV": -1.1}}, "states_at_the_fermi_level_per_eV_per_atom": 0.75, "mean_states_per_eV_per_atom_in_ranges_from_the_fermi_level": {"−1.5 to 0 eV": 1.45, "−0.3 to 0 eV": 0.75, "0 to 0.3 eV": 0.85, "0 to 1.5 eV": 1.01}, "shares_at_the_fermi_level_percent": {"La 5d": 52, "Ni 3d": 15, "Co 3d": 9, "La 4f": 5, "the rest": 19}, "states_at_the_fermi_level_per_eV_per_atom_of_its_element": {"La 5d": 0.78, "La 4f": 0.076, "Co 3d": 0.57, "Ni 3d": 0.3}}, "ground_state": {"method": "r²SCAN", "program": "our DFT code", "energy_above_hull_meV_per_atom": 53, "magnetic_order": "antiferromagnetic"}, "notes_on_the_results": {"notes": ["Within 1.5 eV of the Fermi level the density of states, per eV and atom and averaged over about 0.1 eV, is highest (3.46) at the lower end of that range. Within 1.5 eV of the Fermi level it is lowest (0.65) at −0.45 eV.", "The remaining notes are on the crystal's structure and ground state.", "Against the structure on which the magnetic orders were first compared, the lowest one's relaxation strains the crystal by up to 1.3% and shifts atoms by up to 0.08 Å."]}, "run_times": {"this_property": ["Our DFT code, r²SCAN single point with density of states (16 atoms, 144 k-points, 816-point k-mesh for the density of states, spin-polarised): 4.3 min on 16 vCPUs (AMD EPYC)."]}}